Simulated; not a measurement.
{"film": "amorphous In–Ga–Zn oxide (In:Ga:Zn = 1:1:4)", "defect": "an added H₂ molecule", "method": "Plane-wave PAW DFT in our DFT code, at the one k-point (¼, ¼, ¼) and at the film's own fixed lattice. r²SCAN found the structures, with the middle of a smooth cutoff at 330 eV in the searches and then at 540 eV. HSE06, DD-PBE0 and HISS are single points at those structures, at 510 eV. DD-PBE0 has 1/ε∞ = 0.272 of exact exchange, by the film's calculated ε∞, and HISS is a double range-separated hybrid. An even number of electrons was relaxed without spin, and then tested for a lower magnetic state in r²SCAN, but in the hybrids only at saddles with a narrow gap. \"HSE06, relaxed\" is no single point, but has each structure converged again in HSE06. At each charge DFT relaxed starting structures about the site, and for a full shell that stayed there a learned potential proposed more. The lowest form at the site was taken, which needn't be the lowest in the cell. Where hops were searched, it then settled, step by step, into any lower minimum that it reaches with its electrons kept, either over less than 0.2 eV or, if that minimum is no hop away, by a way no higher than its lowest hop. Values are for the settled form unless they say otherwise. Only intact H₂ was searched, and a split pair may lie lower. Its turning is treated as a harmonic vibration, which is crude in a wide void. A formation energy has the Fermi level at the conduction edge, counts O from ½O₂ and H from ½H₂ at rest, and has Kumagai and Oba's correction for a charge's images. A level (q/q′) is the Fermi level at which those charges tie. Levels are counted from the same method's conduction edge in the perfect cell, with its atoms at rest, so a negative one is in the gap and a positive one in the band. A hop moves an O or H by over 1.5 Å to another site, or changes what an H is bonded to. It keeps any trapped electrons at every minimum and saddle on its way, and in r²SCAN has a barrier back of at least 0.15 eV. Its barrier is r²SCAN's highest saddle over the start, with no zero-point energy or correction for images. Where it has several, those within 0.1 eV of that one were tested too, and some lower ones, as where its prefactor is large. Its rate adds the waiting time over any of them that lengthens the wait by a quarter or more in some method. An untested one may still be the slowest. A rate is along that one way, and counts no time in any minimum but the start. A hop's end may fall further. A single hop may be undone, so these aren't the activation energies of diffusion. Rates are from harmonic transition-state theory with quantum modes and no thermal expansion, times Skodje and Truhlar's tunnelling factor for a parabolic barrier. A prefactor is one saddle's rate divided by exp(−barrier/kT), so it includes the zero-point energy, which the barrier leaves out. Every method's rate has r²SCAN's prefactor, in which any other mode within 15 cm⁻¹ of zero counts as 15. A site that has no such form, as one that traps nothing, has no value. A hop is a site's lowest of its sort in r²SCAN, even where the defect would sooner ionise. A site has no value where none of that sort was converged, and may have none where its search suggests a lower one, so those that have one needn't be typical. Nor has it one in a method in which the hop is shallow, with a filled level at its start or a counted saddle over the conduction edge or within 0.3 eV of it. Two sites of a cell that give the same values, as where they lead to one form, count once. Each quantity is over the sites that have it in all the methods shown, and a method that lacks over a fifth of its sites isn't shown. Sites are grouped by the metals about the vacant site, the hydroxyl's O or the hydride, and for a level about the O that was taken out.", "film's_making": "The film is modelled by 6 cubic, periodic and stoichiometric cells of 156 atoms, with no surface and no hydrogen of their own. A learned potential cooled each from a melt, at 10 K/ps from 1,900 to 700 K, at no pressure. 2 more of this film's cells were dropped for beginning to crystallise. r²SCAN relaxed the cells to zero pressure, though a cube keeps a shear stress of about 1 GPa, and aged them: it put a vacancy (neutral, and +2) or a proton at each O, or a hydride beside each metal atom, relaxed, undid that and relaxed again, and kept any form that was over 0.04 eV lower with no O–O or metal–metal bond. A wider search can still find lower ones. A sputtered or ALD film isn't made so, and its structure may differ.", "known_errors": {"levels": "At 34 sites r²SCAN's search was repeated with twice the effort and another seed. Of their 60 forms, 49 kept their energy within 0.05 eV. Seven came out lower, by up to 0.4 eV (about 30% of r²SCAN's gap), and four higher, by up to 0.75. Forms in five compositions were relaxed again in cells eight times as large, in r²SCAN at the lower cutoff and with no new search. Some bare vacancies then gave their electrons to the band, and fell by 0.4 to 1.5 eV (30% of r²SCAN's gap or more), so the small cell can hold forms that a film wouldn't. They were all three neutral ones whose filled level lay within 0.3 eV of the conduction edge, three of 13 from there to 0.7, and seven of nine at +1 within 0.6, but none of 13 deeper forms. With electrons kept at the defect, 39 levels moved by 0.05 eV (root mean square; 4% of that gap), and 81 formation energies by 0.06, but 20 others, in which more than five atoms move over 0.5 Å, by 0.18 (15%). At the same structures, 16 r²SCAN levels differed in VASP by 0.04 eV, and 40 formation energies by 0.07 (root mean squares; 3 and 5% of the gap). From each method's conduction edge, 29 levels lay on average 0.57 eV higher in r²SCAN than in the RPA with G₀W₀'s edge, and 0.40 higher in HSE06 (19 and 14% of G₀W₀'s gap). DD-PBE0's and HISS's differed from the RPA's by 2 and 5% of it (root mean squares), though their gaps are 17% wider.", "hops": "At 34 sites r²SCAN's search was repeated with twice the effort and another seed. Of their 50 lowest barriers, 37 stayed within 0.05 eV. The rest moved by a median of 24%, and three several-fold, mostly as the defect began in another form. At the full cutoff and with opposite finite differences, 12 hops' r²SCAN prefactors moved by 0.08 of a decade (root mean square; 20%), but the harmonic approximation itself wasn't tested. Converged again in cells eight times as large, in r²SCAN at the lower cutoff, 61 barriers moved by 0.10 eV (root mean square; 12% of their mean), and most where the defect rearranges the film widely. Nine more had saddles whose filled level lay over r²SCAN's conduction edge or within 0.3 eV of it, and at least four of those ionised. Even with their electrons kept at the defect, the nine fell by 25% on average (17% in HSE06 at those structures), and two by over 75%. At the same structures, 31 r²SCAN barriers differed in VASP by 0.05 eV (root mean square; 6%). Against the RPA at the same structures, 36 barriers of defects with H were on average 12% lower in r²SCAN, and 7 to 8% in HSE06 and DD-PBE0, while HISS's scattered by 12%. For 24 of bare vacancies, the root mean square difference was 5% in HSE06 and DD-PBE0, 10% in r²SCAN and 14% in HISS."}, "lab_check": {"levels": "We found no measured energy of H₂ in such a film, so that is unchecked. In crystalline ZnO, r²SCAN's harmonic H–H stretch was 1.4% under the one that measured lines imply.", "hops": "We found no measured barrier or rate that is known to be this defect's, so these values are unchecked. Models of films' anneals and transistors' drift that were built on like calculations have missed their tests against measurements."}, "density_g/cm³": 5.7, "sites": "6 in 6 cells, each chosen beside its cell's widest void", "mean_gap_eV": {"r²SCAN": 1.21, "HSE06": 2.37, "DD-PBE0": 3.28, "HISS": 3.27, "HSE06, relaxed": 2.42}, "the formation energy at charge 0, where H₂ stays whole, in eV": {"sites": 6, "mean": {"r²SCAN": 0.11, "HSE06": 0.23, "DD-PBE0": 0.21, "HISS": 0.16, "HSE06, relaxed": 0.23}, "standard_deviation": {"r²SCAN": 0.14, "HSE06": 0.13, "DD-PBE0": 0.13, "HISS": 0.11, "HSE06, relaxed": 0.14}, "least": {"r²SCAN": -0.04, "HSE06": 0.07, "DD-PBE0": 0.06, "HISS": 0.03, "HSE06, relaxed": 0.07}, "most": {"r²SCAN": 0.34, "HSE06": 0.45, "DD-PBE0": 0.42, "HISS": 0.3, "HSE06, relaxed": 0.46}}, "the barrier of the lowest hop found at charge 0 (from H₂ to one H on metal and a hydroxyl), in eV": {"sites": 6, "mean": {"r²SCAN": 0.38, "HSE06": 0.4, "DD-PBE0": 0.42, "HISS": 0.51, "HSE06, relaxed": 0.4}, "standard_deviation": {"r²SCAN": 0.16, "HSE06": 0.18, "DD-PBE0": 0.19, "HISS": 0.23, "HSE06, relaxed": 0.18}, "least": {"r²SCAN": 0.24, "HSE06": 0.28, "DD-PBE0": 0.3, "HISS": 0.38, "HSE06, relaxed": 0.28}, "most": {"r²SCAN": 0.68, "HSE06": 0.76, "DD-PBE0": 0.78, "HISS": 0.96, "HSE06, relaxed": 0.76}}, "log10 of the rate per second of the lowest hop found at charge 0 (from H₂ to one H on metal and a hydroxyl), at 100 °C": {"sites": 6, "mean": {"r²SCAN": 7.8, "HSE06": 7.5, "DD-PBE0": 7.3, "HISS": 6.1, "HSE06, relaxed": 7.5}, "standard_deviation": {"r²SCAN": 1.8, "HSE06": 2.0, "DD-PBE0": 2.0, "HISS": 2.5, "HSE06, relaxed": 2.0}}, "log10 of the rate per second of the lowest hop found at charge 0 (from H₂ to one H on metal and a hydroxyl), at 250 °C": {"sites": 6, "mean": {"r²SCAN": 9.0, "HSE06": 8.8, "DD-PBE0": 8.7, "HISS": 7.8, "HSE06, relaxed": 8.8}, "standard_deviation": {"r²SCAN": 1.2, "HSE06": 1.4, "DD-PBE0": 1.4, "HISS": 1.8, "HSE06, relaxed": 1.4}}, "log10 of the rate per second of the lowest hop found at charge 0 (from H₂ to one H on metal and a hydroxyl), at 400 °C": {"sites": 6, "mean": {"r²SCAN": 9.7, "HSE06": 9.5, "DD-PBE0": 9.4, "HISS": 8.7, "HSE06, relaxed": 9.5}, "standard_deviation": {"r²SCAN": 1.0, "HSE06": 1.1, "DD-PBE0": 1.1, "HISS": 1.3, "HSE06, relaxed": 1.1}}, "the barrier of the lowest hop found at charge 0 (H₂ moves to another place), in eV": {"sites": 6, "mean": {"r²SCAN": 0.88, "HSE06": 0.87, "DD-PBE0": 0.87, "HISS": 0.89, "HSE06, relaxed": 0.87}, "standard_deviation": {"r²SCAN": 0.23, "HSE06": 0.25, "DD-PBE0": 0.25, "HISS": 0.27, "HSE06, relaxed": 0.24}, "least": {"r²SCAN": 0.49, "HSE06": 0.46, "DD-PBE0": 0.46, "HISS": 0.47, "HSE06, relaxed": 0.46}, "most": {"r²SCAN": 1.08, "HSE06": 1.1, "DD-PBE0": 1.1, "HISS": 1.17, "HSE06, relaxed": 1.09}}, "log10 of the rate per second of the lowest hop found at charge 0 (H₂ moves to another place), at 100 °C": {"sites": 6, "mean": {"r²SCAN": -0.1, "HSE06": 0.0, "DD-PBE0": 0.0, "HISS": -0.2, "HSE06, relaxed": 0.0}, "standard_deviation": {"r²SCAN": 3.3, "HSE06": 3.5, "DD-PBE0": 3.6, "HISS": 3.9, "HSE06, relaxed": 3.5}}, "log10 of the rate per second of the lowest hop found at charge 0 (H₂ moves to another place), at 250 °C": {"sites": 6, "mean": {"r²SCAN": 3.4, "HSE06": 3.5, "DD-PBE0": 3.5, "HISS": 3.3, "HSE06, relaxed": 3.5}, "standard_deviation": {"r²SCAN": 2.4, "HSE06": 2.5, "DD-PBE0": 2.6, "HISS": 2.8, "HSE06, relaxed": 2.5}}, "log10 of the rate per second of the lowest hop found at charge 0 (H₂ moves to another place), at 400 °C": {"sites": 6, "mean": {"r²SCAN": 5.4, "HSE06": 5.4, "DD-PBE0": 5.4, "HISS": 5.3, "HSE06, relaxed": 5.4}, "standard_deviation": {"r²SCAN": 1.9, "HSE06": 2.0, "DD-PBE0": 2.1, "HISS": 2.2, "HSE06, relaxed": 2.0}}}